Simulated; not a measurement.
{"formula": "Zr4NiBi2", "space_group": "I4/mcm", "property": "relaxed structure and formation energy", "method": {"name": "r²SCAN", "program": "dft", "known_error": "On compounds other than oxides and halides in our tests, it missed measured formation enthalpies by 0.06 eV per atom and volumes by 1.6% on average. Its competing phases and elements may have used any of our builds. Put on one zero, their energies agreed within 0.13 meV per atom in nine of ten, but about one magnetic run in fifty ended in another state."}, "notes": ["A learned potential took the relaxation's first steps, and DFT finished it. No distortion of lower symmetry was looked for, except any that an order of spins or orbitals brings, so the crystal may be unstable against one.", "The values with spin–orbit coupling rest on a further run, with no atom moved. All the others leave it out. In our tests on four compounds of Pb, formation energies lay 0.12 eV per atom below measured enthalpies on average without the coupling, and 0.03 below with it.", "The hull is built from a list of measured and predicted phases of these elements, in the same method. Most of those were relaxed by a learned potential and then loosely by DFT, which in a few left the potential's cell as it was.", "In our tests the cohesive energies of 22 transition metals missed by 0.4 eV per atom on average, and a compound carries its elements' errors in proportion.", "Without spin–orbit coupling, which lowers free atoms of Tl, Pb, Bi and Po, the cohesive energy is too high.", "The states at the Fermi level are averaged over about 0.1 eV.", "The formation energy is relative to ω-Zr (lower in r²SCAN than its usual form), ferromagnetic fcc Ni and rhombohedral Bi.", "Our list of phases has no other structure of this formula, so none was compared."], "structure": {"cell": {"a": 11.217, "c": 5.139}, "sites": [["Zr", "16k", 0.0821, 0.1998, 0], ["Ni", "4a", 0, 0, 0.25], ["Bi", "8h", 0.1417, 0.6417, 0]], "relaxed_in": "r²SCAN", "before_relaxation": {"source": "a guess, made by putting other elements into another crystal's structure, and relaxing or resizing it with learned potentials", "space_group": "I4/mcm", "cell": {"a": 11.124, "c": 5.168}, "sites": [["Zr", "16k", 0.0846, 0.2006, 0], ["Ni", "4a", 0, 0, 0.25], ["Bi", "8h", 0.1378, 0.6378, 0]]}}, "values": {"formation_energy_eV_per_atom": -0.433, "energy_above_hull_meV_per_atom": 57, "cohesive_energy_eV_per_atom": 5.0, "band_gap_eV": 0.0, "states_at_fermi_level_per_eV_per_atom": 0.84, "unenhanced_sommerfeld_coefficient_mJ_per_K2_per_mol_of_atoms": 1.98, "density_g_per_cm3": 8.64, "volume_Å3_per_atom": 23.1, "magnetic_order": "none", "formation_energy_with_spin_orbit_eV_per_atom": -0.41, "band_gap_with_spin_orbit_eV": 0.0, "states_at_fermi_level_with_spin_orbit_per_eV_per_atom": 0.88, "dimensions_of_bonding": 3, "is_polar": false, "nearest_neighbours_Å": {"Ni–Ni": 2.57, "Zr–Ni": 2.74, "Zr–Bi": 3.08}, "neighbours": {"Zr": "2 Ni at 2.74 Å (56° apart), 4 Bi (1 at 3.08, 1 at 3.17 and 2 at 3.20 Å) and 7 Zr at 3.16 to 3.46 Å", "Ni": "2 Ni at 2.57 Å and 8 Zr at 2.74 Å", "Bi": "8 Zr (2 at 3.08, 2 at 3.17 and 4 at 3.20 Å)"}, "lowest_mixture_of_other_formulas": [{"formula": "Zr5NiBi3", "space_group": "P6_3/mcm", "share_of_atoms": 0.735, "formation_energy_eV_per_atom": -0.507, "structure_is_by_analogy": true}, {"formula": "Zr6NiBi2", "space_group": "P-62m", "share_of_atoms": 0.184, "formation_energy_eV_per_atom": -0.439, "structure_is_from": "the Materials Project"}, {"formula": "ZrNi", "space_group": "Cmcm", "share_of_atoms": 0.082, "formation_energy_eV_per_atom": -0.456, "structure_is_from": "the Materials Project"}], "energy_above_that_mixture_meV_per_atom": 57}, "notes_on_the_results": {"notes": ["The relaxed crystal is itself among the listed phases, one built by analogy with a form of Ti₄NiBi₂.", "No lower state came from starting with parallel or opposed spins."]}, "run_times": {"relaxation_and_ground_state": ["The learned potential PET-OMat, first guess at the structure, which DFT may not use (14 atoms): 12 s on 4 vCPUs (Intel Xeon).", "r²SCAN single point, 7 runs (14 atoms): from 15 s (160 k-points, light settings) to 32 s (160 k-points, spin-polarised, light settings) on 4 vCPUs (AMD EPYC), summing to 3.1 min.", "r²SCAN single point, 9 runs (spin-polarised, light settings): from 13 s to 40 s (both of those: 14 atoms, 160 k-points) on 16 vCPUs, summing to 3.3 min.", "r²SCAN relaxation (14 atoms, 160 k-points, 4 steps): 13 s on 16 vCPUs (AMD EPYC).", "r²SCAN single point with band energies (14 atoms, 160 k-points, bands at 82 k-points): 16 s on 16 vCPUs (AMD EPYC).", "r²SCAN single point with density of states (14 atoms, 81 k-points, 648-point k-mesh for the density of states): 14 s on 16 vCPUs (AMD EPYC).", "r²SCAN+SOC single point with density of states (14 atoms, 81 k-points, 648-point k-mesh for the density of states): 35 s on 16 vCPUs (AMD EPYC).", "Together these used 87 vCPU-minutes."]}}